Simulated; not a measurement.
{"conductor": "Cu (fcc)", "space_group": "Fm-3m (225)", "shape": "a free-standing (111) film", "atoms_in_the_bare_cut's_repeat": "Cu15", "cover_on_the_upper_face": "H", "nominal_thickness_nm_at_r²SCAN's_lattice": 3.1, "series": ["The (111) films of Cu (fcc), with H on the upper face", "Covers on the 3.10 nm (111) film of Cu (fcc)"], "about": "The ballistic conductance counts the channels that are open along the current, with the atoms at rest. It's the most that this perfect periodic structure could pass, with ideal contacts, and isn't a resistivity: a real line conducts far less once it's longer than a mean free path, and roughness can scatter its surface's states most.", "method": "Plane-wave PAW DFT in VASP, in r²SCAN, PBEsol and RPBE, at 450 eV, with the datasets H and Cu, about 13 Å of vacuum and no dipole correction. The structure is r²SCAN's, and in PBEsol and RPBE it's scaled evenly to that method's own bulk volume, without being relaxed again. The self-consistent run, which gives the work function, has a Gaussian smearing of 0.06 eV, and k-points that span 96 Å or more. In its fixed potential we took the bands and their slopes at 198 k-points in r²SCAN. Our own script then continued each level linearly across its cell of that mesh, found the chemical potential at 300 K, and averaged the number of open channels over the electrons' energies. The bulk's values are calculated likewise, along the same direction. The nominal thickness is that of a layer that holds the conductor's atoms at the bulk's mean volume for an atom. The adsorption energy is over the bare film and half of a molecule of H2, at 0 K and with no zero-point energy, so a negative one binds. 1 fΩ m² is 10⁻¹⁵ Ω m², and one quantum is 77.5 µS.", "structure_found_by": "It's a flat cut through the crystal. It keeps r²SCAN's bulk lattice along its plane, in the shortest repeat. PBEsol relaxed all its atoms, both as cut and from a shaken start with no symmetry. The shaken one ended no lower, to within 6 meV, so r²SCAN then relaxed the other. Longer repeats and other packings weren't searched, so it needn't be the lowest form, and a real film might reconstruct or break up. One H atom in each 2 of those repeats was then set on the upper face at 6 places in turn, and the whole film was shaken and relaxed in PBEsol. Those ended up to 0.01 eV apart, and r²SCAN relaxed the lowest, in any symmetry that it nearly had and that cost it no energy. Other coverages, other orders and starts beneath the face weren't tried. The cover has one atom in every 2 repeats of the bare film, or 9.0 per nm². It's perfectly ordered, so it changes the bands but scatters nothing. Its atoms lie 2.5 Å apart, in rows that are 4.4 Å apart and run at 60° to [10-1] and 30° to [1-21]. r²SCAN's relaxation has 0.1 eV of smearing, and k-points that span 40 Å or more. With those it also tried a start with parallel moments and one with mixed signs. No moment of 0.1 μB stayed that lowers the cell by 3 meV, so the final runs start with no spin.", "tests": "Our sums gave free electrons' exact conductance within 1% in one, two and three dimensions, but they can miscount at a node or a small gap, usually upwards, unless the mesh there is very fine. Several metals' bulk conductances are within about 1% of those that a second code, our DFT code, gave by another method, and CoSi's and CuAl2's within 3%. A finer mesh moved most tested bulks' by at most about 1%. In seven films, of Cu, Ru, Mo, NiAl, MoP, CoSi and NbAs, a cutoff of 600 eV, 5 Å more vacuum, denser k-points or a finer mesh for the bands moved r²SCAN's conductance by at most 1.1%, its excess energy by 0.4% and its work function by 0.03 eV (0.7%). ", "lab_check": "The conductance hasn't been checked against measurements. The work functions missed our check, on 24 clean faces of ten elements, in films of 1.5 nm or more, against Derry, Kern and Worth's recommended values (as arXiv:1902.07811 quotes them). On average r²SCAN's were 0.28 eV (5.9%) off, PBEsol's 0.20 eV (4.2%) and RPBE's 0.41 eV (8.7%), mostly too low, where our mark was 5%. Their changes between faces were 38 to 43% off, against a mark of 35%, though about 89% had the right sign.", "results": {"r²SCAN": {"ballistic_conductance_along": {"[10-1]": {"in_quanta_of_2e2_over_h_per_nm_of_width": 32.6, "per_area_of_the_cross_section_per_fOhm_m2": 0.817, "the_bulk's_per_fOhm_m2": 1.17, "over_the_bulk's": 0.695, "over_the_bare_film's": 0.7, "quanta_with_the_chemical_potential_shifted_by_eV": {"-0.2": 32.5, "-0.1": 32.5, "+0.1": 32.1, "+0.2": 32.0}, "conductivity_over_the_bulk's_if_all_states_had_one_lifetime": 0.524}, "[1-21]": {"in_quanta_of_2e2_over_h_per_nm_of_width": 36.0, "per_area_of_the_cross_section_per_fOhm_m2": 0.901, "the_bulk's_per_fOhm_m2": 1.13, "over_the_bulk's": 0.799, "over_the_bare_film's": 0.829, "quanta_with_the_chemical_potential_shifted_by_eV": {"-0.2": 36.9, "-0.1": 36.2, "+0.1": 34.8, "+0.2": 34.1}, "conductivity_over_the_bulk's_if_all_states_had_one_lifetime": 0.602}}, "density_of_states_at_the_chemical_potential_per_eV_and_atom_of_the_conductor": 0.296, "the_bulk's_density_of_states": 0.282, "mean_of_the_two_faces'_work_functions_eV": 4.83, "adsorption_energy_eV_per_atom": -0.29}, "PBEsol": {"lengths_scaled_by": 0.9966, "ballistic_conductance_along": {"[10-1]": {"in_quanta_of_2e2_over_h_per_nm_of_width": 33.0, "per_area_of_the_cross_section_per_fOhm_m2": 0.828, "the_bulk's_per_fOhm_m2": 1.18, "over_the_bulk's": 0.7, "over_the_bare_film's": 0.705, "quanta_with_the_chemical_potential_shifted_by_eV": {"-0.2": 33.0, "-0.1": 32.9, "+0.1": 32.5, "+0.2": 32.6}, "conductivity_over_the_bulk's_if_all_states_had_one_lifetime": 0.531}, "[1-21]": {"in_quanta_of_2e2_over_h_per_nm_of_width": 36.0, "per_area_of_the_cross_section_per_fOhm_m2": 0.905, "the_bulk's_per_fOhm_m2": 1.14, "over_the_bulk's": 0.796, "over_the_bare_film's": 0.826, "quanta_with_the_chemical_potential_shifted_by_eV": {"-0.2": 37.2, "-0.1": 36.5, "+0.1": 34.8, "+0.2": 34.4}, "conductivity_over_the_bulk's_if_all_states_had_one_lifetime": 0.602}}, "density_of_states_at_the_chemical_potential_per_eV_and_atom_of_the_conductor": 0.308, "the_bulk's_density_of_states": 0.295, "mean_of_the_two_faces'_work_functions_eV": 4.92, "adsorption_energy_eV_per_atom": -0.38}, "RPBE": {"lengths_scaled_by": 1.0272, "ballistic_conductance_along": {"[10-1]": {"in_quanta_of_2e2_over_h_per_nm_of_width": 32.4, "per_area_of_the_cross_section_per_fOhm_m2": 0.789, "the_bulk's_per_fOhm_m2": 1.12, "over_the_bulk's": 0.706, "over_the_bare_film's": 0.713, "quanta_with_the_chemical_potential_shifted_by_eV": {"-0.2": 32.3, "-0.1": 32.6, "+0.1": 31.6, "+0.2": 32.3}, "conductivity_over_the_bulk's_if_all_states_had_one_lifetime": 0.532}, "[1-21]": {"in_quanta_of_2e2_over_h_per_nm_of_width": 35.5, "per_area_of_the_cross_section_per_fOhm_m2": 0.864, "the_bulk's_per_fOhm_m2": 1.07, "over_the_bulk's": 0.806, "over_the_bare_film's": 0.839, "quanta_with_the_chemical_potential_shifted_by_eV": {"-0.2": 36.4, "-0.1": 35.8, "+0.1": 33.7, "+0.2": 33.6}, "conductivity_over_the_bulk's_if_all_states_had_one_lifetime": 0.607}}, "density_of_states_at_the_chemical_potential_per_eV_and_atom_of_the_conductor": 0.325, "the_bulk's_density_of_states": 0.309, "mean_of_the_two_faces'_work_functions_eV": 4.62, "adsorption_energy_eV_per_atom": -0.05}}, "agreement_on_the_conductance_per_area": {"[10-1]": {"range_across_methods_as_percent_of_their_mean": 5, "it_is": "below the bulk's in every method"}, "[1-21]": {"range_across_methods_as_percent_of_their_mean": 5, "it_is": "below the bulk's in every method"}}, "inside_the_film": {"about": "In r²SCAN. The shares of the conductance along [10-1] weigh each state by its projections on the atoms' spheres, which favour d orbitals.", "layers": 15, "spacings_of_the_top_layers_in_the_bulk_and_here_A": [[2.064, 2.093], [2.064, 2.068], [2.064, 2.07]], "the_cover": {"atoms_per_nm2": 9.0, "height_over_the_conductor's_highest_atom_A": 0.85, "bonds_within_1.25_times_its_shortest_A": {"Cu": [1.7, 1.7, 1.74]}, "percent_of_the_conductance": 0.4}, "percent_of_the_conductance_by_layer_from_the_top": [["Cu2", 6.3], ["Cu2", 6.4], ["Cu2", 6.5], ["Cu2", 6.7], ["Cu2", 6.7], ["Cu2", 6.7], ["Cu2", 6.7], ["Cu2", 6.7], ["Cu2", 6.8], ["Cu2", 6.6], ["Cu2", 6.7], ["Cu2", 6.8], ["Cu2", 6.9], ["Cu2", 6.4], ["Cu2", 6.8]], "surface_states": {"about": "States with over three quarters of their weight within 5 Å of the outermost atoms. We haven't tested which of them are topological.", "percent_of_the_conductance": 0, "percent_of_the_atoms_that_lie_there": 35}}, "structure_in_r²SCAN": {"repeat_A": [[3.7926, 2.1896, 0.0], [-1.2642, 2.1896, 0.0]], "currents'_directions": {"[10-1]": [1.0, 0.0, 0.0], "[1-21]": [0.0, -1.0, 0.0]}, "atoms_A": [["Cu", 2.527, 1.462, 7.496], ["Cu", 1.263, 0.732, 9.546], ["Cu", -0.002, 0.002, 11.61], ["Cu", 2.525, 1.461, 13.678], ["Cu", 1.262, 0.732, 15.743], ["Cu", -0.003, 0.001, 17.813], ["Cu", 2.526, 1.461, 19.885], ["Cu", 1.262, 0.731, 21.96], ["Cu", -0.002, 0.002, 24.031], ["Cu", 2.522, 1.459, 26.098], ["Cu", 1.254, 0.727, 28.165], ["Cu", -0.018, -0.008, 30.23], ["Cu", 2.482, 1.436, 32.298], ["Cu", 1.212, 0.703, 34.405], ["Cu", -0.067, -0.036, 36.404], ["Cu", 3.791, 3.651, 7.496], ["Cu", 2.528, 2.922, 9.546], ["Cu", 1.263, 2.192, 11.61], ["Cu", 3.789, 3.65, 13.678], ["Cu", 2.526, 2.921, 15.745], ["Cu", 1.261, 2.19, 17.813], ["Cu", 3.79, 3.651, 19.886], ["Cu", 2.526, 2.921, 21.96], ["Cu", 1.262, 2.191, 24.028], ["Cu", 3.788, 3.649, 26.099], ["Cu", 2.519, 2.917, 28.161], ["Cu", 1.248, 2.183, 30.224], ["Cu", 3.76, 3.634, 32.297], ["Cu", 2.479, 2.894, 34.325], ["Cu", 1.197, 2.154, 36.512], ["H", 2.471, 1.429, 37.365]]}, "run_times": ["r²SCAN relaxation of a bulk crystal, in VASP (1 atoms): 18 s on 16 vCPUs (AMD EPYC).", "r²SCAN bands of a bulk crystal, in VASP (1 atoms): 175 s on 16 vCPUs (AMD EPYC).", "PBEsol relaxation of a bulk crystal, in VASP, 2 runs (1 atoms): 5 to 10 s each on 16 vCPUs (AMD EPYC).", "PBEsol bands of a bulk crystal, in VASP (1 atoms): 83 s on 16 vCPUs (AMD EPYC).", "RPBE relaxation of a bulk crystal, in VASP, 2 runs (1 atoms): 6 to 14 s each on 16 vCPUs (AMD EPYC).", "RPBE bands of a bulk crystal, in VASP (1 atoms): 78 s on 16 vCPUs (AMD EPYC).", "PBEsol relaxation of a film, in VASP, 2 runs (15 atoms): 329 to 971 s each on 16 vCPUs (AMD EPYC, Intel Xeon).", "r²SCAN relaxation of a film, in VASP (15 atoms): 689 s on 16 vCPUs (AMD EPYC).", "r²SCAN single point of a film, in VASP, 3 runs (15 atoms): 599 to 4,133 s each on 16 vCPUs (AMD EPYC, Intel Xeon).", "r²SCAN bands of a film, in VASP (15 atoms): 2,208 s on 16 vCPUs (AMD EPYC).", "r²SCAN single point of a bulk crystal, in VASP (1 atoms): 161 s on 16 vCPUs (AMD EPYC).", "PBEsol bands of a film, in VASP (15 atoms): 646 s on 16 vCPUs (Intel Xeon).", "PBEsol single point of a bulk crystal, in VASP (1 atoms): 61 s on 16 vCPUs (AMD EPYC).", "RPBE bands of a film, in VASP (15 atoms): 1,164 s on 16 vCPUs (AMD EPYC).", "RPBE single point of a bulk crystal, in VASP (1 atoms): 91 s on 16 vCPUs (AMD EPYC).", "PBEsol relaxation of a film, in VASP, 7 runs (31 atoms): 378 to 5,371 s each on 32 vCPUs (AMD EPYC, Intel Xeon).", "r²SCAN relaxation of a film, in VASP (31 atoms): 5,951 s on 32 vCPUs (AMD EPYC).", "r²SCAN single point of a film, in VASP, 2 runs (31 atoms): 2,146 to 3,125 s each on 32 vCPUs (AMD EPYC).", "r²SCAN bands of a film, in VASP (31 atoms): 9,905 s on 32 vCPUs (AMD EPYC).", "r²SCAN relaxation of a molecule, in VASP, 2 runs (2 atoms): 26 to 31 s each on 16 vCPUs (AMD EPYC).", "r²SCAN single point of a molecule, in VASP (2 atoms): 12 s on 16 vCPUs (AMD EPYC).", "PBEsol bands of a film, in VASP (31 atoms): 5,874 s on 32 vCPUs (AMD EPYC).", "PBEsol single point of a film, in VASP (15 atoms): 902 s on 16 vCPUs (Intel Xeon).", "PBEsol relaxation of a molecule, in VASP, 2 runs (2 atoms): 6 to 11 s each on 16 vCPUs (AMD EPYC, Intel Xeon).", "PBEsol single point of a molecule, in VASP (2 atoms): 7 s on 16 vCPUs (AMD EPYC).", "RPBE bands of a film, in VASP (31 atoms): 4,031 s on 32 vCPUs (AMD EPYC).", "RPBE single point of a film, in VASP (15 atoms): 1,499 s on 16 vCPUs (AMD EPYC).", "RPBE relaxation of a molecule, in VASP, 2 runs (2 atoms): 6 to 25 s each on 16 vCPUs (AMD EPYC).", "RPBE single point of a molecule, in VASP (2 atoms): 8 s on 16 vCPUs (AMD EPYC)."]}